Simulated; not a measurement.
{"formula": "In2SnTe4", "space_group": "I-4", "property": "piezoelectric response", "method": {"name": "r²SCAN+rVV10, from the Berry phases and stresses of strained cells, the Born charges and the vibrations at Γ, at 0 K, with the response to a field in r²SCAN", "program": "dft", "known_error": "In our tests of r²SCAN on three crystals like wurtzite, d₃₃ was 2 to 20% from the measured one, and a soft crystal's coefficients, or those whose electrons' and atoms' parts largely cancel, can be much further off."}, "notes": ["The coefficients are the independent ones of one domain, in Voigt's notation, with x along a and y in the plane of a and b. e is for a held strain, and d for a free crystal. Both change sign in the inverted crystal.", "The values leave out spin–orbit coupling."], "caution": "Some of these results are doubtful; see the notes after them.", "structure": {"cell": {"a": 7.308, "c": 9.256}, "sites": [["In", "2a", 0, 0, 0], ["In", "2c", 0, 0.5, 0.25], ["Sn", "2b", 0, 0, 0.5], ["Te", "8g", 0.2224, 0.2401, 0.8422]], "relaxed_in": "r²SCAN+rVV10", "starting_structure": "a calculated one from the Open Quantum Materials Database"}, "values": {"largest_longitudinal_e_C_per_m2": null, "largest_longitudinal_d_pC_per_N": null, "largest_shear_d_pC_per_N": null, "size_of_hydrostatic_d_pC_per_N": null, "largest_longitudinal_g_mV_m_per_N": null, "largest_thickness_coupling_k2_percent": null, "largest_shear_thickness_coupling_k2_percent": null, "largest_clamped_film_e31f_C_per_m2": null, "largest_harvesting_figure_GPa": null, "e_C_per_m2": null, "d_pC_per_N": null}, "ground_state": {"method": "r²SCAN+rVV10", "program": "dft", "energy_above_hull_meV_per_atom": 94, "magnetic_order": "none"}, "notes_on_the_results": {"notes": ["No reliable coefficients were found. With the atoms free, the lowest eigenvalue of the elastic constants, which counts a shear's constant twice, is −12.7 GPa, and still −9.4 GPa with the vibrations and strains stiffened by their likely error, so in this method the structure is mechanically unstable. The lowest eigenvalue belongs to the strain ε₆, with x along a and y in the plane of a and b. What the strained cells gave in r²SCAN+rVV10 follows. Those numbers are for a cell that is held in this shape, and don't count as results. Elastic constants, with the atoms free and no field: C₁₁ = 57.0, C₁₂ = 18.7, C₁₃ = 15.8, C₃₃ = 14.8, C₄₄ = 10.2, C₆₆ = −6.4 and C₁₆ = −0.4 GPa. Piezoelectric stress coefficients, with x along a and y in the plane of a and b: e₁₄ = −0.43, e₁₅ = 0.02, e₃₁ = −0.01 and e₃₆ = −0.55 C/m².", "A run warned that its k-mesh is coarse for the Berry phase, since the states at two neighbouring points overlap by only 0.76. So e and the figures that follow from it may be off, by an amount that we haven't tested.", "The remaining notes are on the crystal's structure and ground state.", "The crystal's relaxation moved far from the starting structure.", "In r²SCAN+rVV10, a gap as narrow as this crystal's is often half the real one, or less."]}, "run_times": {"this_property": ["r²SCAN+rVV10 finite-difference Γ-point phonons with their ground state (7 atoms, 108 k-points): 98 s on 16 vCPUs (Intel Xeon).", "r²SCAN DFPT permittivity and Born charges with their ground state (7 atoms, 108 k-points, 256-point k-mesh for the density and further k-points of its own for the field's response): 1.7 min on 16 vCPUs (Intel Xeon).", "r²SCAN+rVV10 single point with Berry-phase polarisation (7 atoms, 7×7×7 k-mesh): 39 s on 4 vCPUs (Intel Xeon).", "r²SCAN+rVV10 single point with Berry-phase polarisation, 4 runs (7 atoms, 7×7×7 k-mesh): 20 to 42 s each on 16 vCPUs (Intel Xeon), summing to 2.1 min.", "Together these used 90 vCPU-minutes."]}}